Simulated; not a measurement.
{"formula": "Ti2Ni2RhIrGa2", "space_group": "P-4m2", "property": "orbital make-up of the electronic states", "method": {"name": "r²SCAN, with Löwdin's projections of the states", "program": "our DFT code", "known_error": "In our tests on 61 crystals, our DFT code and VASP agreed within 0.05 eV on a centre and 1 point on a share nine times in ten, but another choice of orbitals often changes a share by 10 to 60% of itself, and typically moves a centre by 0.1 eV, or by 0.3 for an early metal's d and 0.7 for a metal's p."}, "notes": ["Our DFT code projects the states on free atoms' orbitals, made orthogonal by Löwdin's method, and our own script averages over energy, so counts and shares are approximate.", "A shell's centre is the mean energy of the middle 80% of its filled states, over all its element's atoms, and its marks are the means around their 10% and 90% points. Its count includes its share of the bonds, so a formally empty shell has one too.", "Energies are from the valence-band top, and states are counted down to −12 eV, or −17 for Ti 3d, Ga 4s and Ga 4p. A shell may have gaps between its marks, so its centre is a mean and needn't be a level. Weight in a distant band can pull a mark far out, and the centre too.", "The shares of the highest filled and the lowest empty state are means over any states that are degenerate with them. Those within 0.3 eV can differ, since a flatter band nearby can outweigh that state.", "The rest of the states lies in shells that aren't named, such as most elements' outer s, or in no orbital, as between the atoms. Most metals' empty p shells aren't projected on, so their neighbours' counts and shares take in part of that weight.", "These states are calculated without spin–orbit coupling, which would split Ir 5d.", "The remaining notes are on the crystal's structure and ground state.", "r²SCAN can choose the wrong magnetic order, or give one to a crystal that really has none."], "caution": "The crystal's structure or ground state is in some doubt; see the notes after the results.", "values": {"filled_shells": {"Ti 3d": {"electrons_per_atom": 2.8, "centre_eV": -2.78, "lower_mark_eV": -5.6, "upper_mark_eV": -0.5}, "Ni 3d": {"electrons_per_atom": 8.8, "centre_eV": -2.6, "lower_mark_eV": -4.1, "upper_mark_eV": -1.3}, "Rh 4d": {"electrons_per_atom": 8.3, "centre_eV": -3.37, "lower_mark_eV": -5.1, "upper_mark_eV": -1.7}, "Ir 5d": {"electrons_per_atom": 8.0, "centre_eV": -3.67, "lower_mark_eV": -5.5, "upper_mark_eV": -1.8}, "Ga 4s": {"electrons_per_atom": 1.2, "centre_eV": -7.94, "lower_mark_eV": -9.5, "upper_mark_eV": -3.1}, "Ga 4p": {"electrons_per_atom": 2.6, "centre_eV": -4.07, "lower_mark_eV": -6.4, "upper_mark_eV": -1.1}}, "shares_within_0.3_eV_of_the_valence_band_top_percent": {"Ti 3d": 41, "Ni 3d": 22, "Ga 4p": 13, "Ir 5d": 9, "Rh 4d": 7, "Ga 4s": 1, "the rest": 7}, "shares_within_0.3_eV_of_the_conduction_band_bottom_percent": {"Ni 3d": 36, "Ti 3d": 28, "Ga 4p": 11, "Rh 4d": 10, "Ir 5d": 8, "Ga 4s": 1, "the rest": 5}, "shares_of_the_highest_filled_state_percent": {"Ti 3d": 60, "Ni 3d": 18, "Ga 4p": 8, "Rh 4d": 4, "Ir 5d": 4, "the rest": 5}, "shares_of_the_lowest_empty_state_percent": {"Ni 3d": 38, "Rh 4d": 30, "Ga 4p": 11, "Ir 5d": 9, "Ti 3d": 4, "the rest": 9}}, "structure": {"cell": {"a": 4.243, "c": 5.994}, "sites": [["Ti", "2g", 0, 0.5, 0.2499], ["Ni", "1a", 0, 0, 0], ["Ni", "1c", 0.5, 0.5, 0.5], ["Rh", "1b", 0.5, 0.5, 0], ["Ir", "1d", 0, 0, 0.5], ["Ga", "2g", 0, 0.5, 0.7535]], "relaxed_in": "r²SCAN", "starting_structure": "a calculated one from the Open Quantum Materials Database"}, "ground_state": {"method": "r²SCAN", "program": "our DFT code", "energy_above_hull_meV_per_atom": 39, "magnetic_order": "antiferromagnetic"}, "notes_on_the_results": {"notes": ["The remaining notes are on the crystal's structure and ground state.", "Only some starts reach its moments, and DFT often gives such a metal moments that the real one lacks, so this one's may not be real.", "Calculated moments can open a gap as narrow as this crystal's in one that is really a metal, as r²SCAN's do in TaSe₂, though a real gap may also be wider."]}, "run_times": {"this_property": ["Our DFT code, r²SCAN single point with density of states (16 atoms, 225 k-points, 832-point k-mesh for the density of states, spin-polarised): 3.1 min on 16 vCPUs (AMD EPYC)."]}}